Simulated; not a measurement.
{"formula": "ErPaN2Se", "space_group": "I4mm", "property": "effective masses", "method": {"name": "r²SCAN without spin–orbit coupling or phonons, as the bare bands' conductivity masses, averaged over each edge's carriers at 300 K", "program": "Our DFT code and BoltzTraP2 26.3.1", "known_error": "We have no test on f bands, whose masses depend strongly on the functional."}, "notes": ["A carrier's mass is the harmonic mean over directions.", "The distance to the next band is the least at one k-point, among the states within 0.1 eV of the edge.", "Real 4f levels, which are left out, can lie within the gap, and then take the place of a band edge.", "Spin–orbit coupling splits a degenerate valence top, and can make the holes' density-of-states mass lighter.", "In reality an actinide's 5f bands are much changed by spin–orbit coupling and by correlation, which are left out, so the figures for any edge that is made of them are only a rough guide.", "Coordinates of k are in the reciprocal axes of the conventional cell.", "The remaining notes are on the crystal's structure and ground state.", "Few compounds of Pa have been made, so a missing competing phase is likelier than usual.", "Er is calculated as trivalent, with its 4f electrons held in the core, so their moment and levels are left out. Its PAW file is pslibrary's, regenerated with an added f projector that was set by agreement with VASP.", "The gap in r²SCAN is typically 20 to 30% too narrow, by our tests.", "With spin–orbit coupling a gap in r²SCAN is usually too narrow, so it needn't be nearer the real one than the gap without.", "The ground state's values with spin–orbit coupling are our DFT code's without it, plus the changes that VASP finds in r²SCAN, since our DFT code can't add it with our PAW files that hold 4f electrons in the core."], "caution": "The crystal's structure or ground state is in some doubt; see the notes after the results.", "values": {"electron_mass_mₑ": 1.6, "electron_masses_by_direction_mₑ": {"in the ab plane": 1.3, "along c": 3.0}, "electron_density_of_states_mass_mₑ": 1.5, "effective_density_of_conduction_states_at_300_K_per_cm3": 4.6e+19, "conduction_bottom_at": "zone-boundary point k = (0, 0, 1)", "distance_to_the_next_conduction_band_eV": 0.19, "hole_mass_mₑ": 0.69, "hole_masses_by_direction_mₑ": {"in the ab plane": 0.58, "along c": 1.1}, "hole_density_of_states_mass_mₑ": 1.7, "effective_density_of_valence_states_at_300_K_per_cm3": 5.7e+19, "valence_top_at": "Γ", "distance_to_the_next_valence_band_eV": 0.0}, "structure": {"cell": {"a": 3.873, "c": 12.063}, "sites": [["Er", "2a", 0, 0, 0], ["Pa", "2a", 0, 0, 0.3213], ["N", "4b", 0, 0.5, 0.4029], ["Se", "2a", 0, 0, 0.6578]], "relaxed_in": "r²SCAN", "starting_structure": "a calculated one from the Alexandria database"}, "ground_state": {"method": "r²SCAN", "program": "our DFT code", "energy_above_hull_meV_per_atom": 0, "magnetic_order_without_4f_moments": "none"}, "notes_on_the_results": {"notes": ["Two bands meet at the valence top, to within 5 meV.", "The remaining notes are on the crystal's structure and ground state.", "The ground state's band edges weren't searched for again with spin–orbit coupling, so its gap with that may be too wide."]}, "run_times": {"this_property": ["Our DFT code, r²SCAN single point with band energies, 6 runs (5 atoms, 100 k-points): from 9 s (bands at 65 k-points) to 30 s (bands at 320 k-points) on 4 vCPUs (Intel Xeon), summing to 1.8 min.", "BoltzTraP2, band interpolation and Boltzmann transport (5 atoms, 6 bands, 684 irreducible k-points): 32 s on 4 vCPUs (AMD EPYC).", "Together these used 9.2 vCPU-minutes."]}}